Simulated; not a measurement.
{"case": "Cu as an interstitial at the interface of Al₀.₅Ga₀.₅As on GaAs(001)", "method": "The results below are calculated by density functional theory, and not measured. Each follows the name of its functional. The learned potential PET-MAD relaxed 89 starting structures. From its lowest, the roomiest holes and displacements of the best, r²SCAN in our DFT code (PAW, 500 eV, Gaussian smearing of 0.1 eV) relaxed 37 to 0.02 eV/Å on a shifted 3×3 k-mesh, and gave the listed sites' values on 7×7. The cell keeps the clean superlattice's size. HSE06, also in our DFT code, ran on the whole cell at r²SCAN's structures. Its value is its difference from r²SCAN on 2×2, added to r²SCAN's. Taking that on 2×2 with another shift instead moves the energies and shifts that are given by up to 0.01 eV. Band edges are the bulk crystal's in the same functional, placed in the cell by the potential at its atoms. For the lower density, only each region's lowest site, and any undistorted rival of a distorted one, were relaxed again by r²SCAN in a wider cell, with spin where they had it and values on 4×4. The meshes leave a change of under about 0.03 eV between the densities unresolved. A site has spin only where a moment is given. Nothing has spin–orbit coupling.", "check_against_measurements": "Eight partition energies, of B, P and As between Si or Ge and SiGe and of Be and Zn at junctions on GaAs and InP, were compared with values worked out from measured concentrations, after scaling to the measured alloy where that differed. r²SCAN had the preferred side right in all eight and missed them by 0.05 eV (root mean square), and HSE06 by 0.07 eV, against 0.12 eV for guessing no preference. Arsenic was tested only against Ge, and the values on Si are means over two ordered alloys, of which that with 25% Ge gave P no preference. No measurement tested the segregation energies to the interface itself, the shifts, the offsets, any interstitial, any other dopant or host, or any other sort of junction.", "numerical_checks": "In 13 cases at such junctions, r²SCAN single points in VASP came within 0.02 eV of our DFT code's for one segregation energy each and any shift, and a finer k-mesh moved those by up to 0.02 eV. A longer search found no lower site for that energy. In eight more, with Li, Na, Cu, Br, Tl, Pb, Sc and Cd, r²SCAN in VASP came within 0.03 eV.", "limits": "This is one ordered interface at 0 K, with one dopant atom in each cell. It has no steps, dislocations, vacancies, clusters or second phases, which can dominate a real sample, and nothing tests whether so much of the dopant would dissolve.", "interface": "Calculated figures here are r²SCAN's, unless another method is named. The cell is a coherent (001) superlattice of 28 Å of GaAs and 28 Å of Al₀.₅Ga₀.₅As, in the zinc-blende structure, at r²SCAN's lattice constant of GaAs (a = 5.667 Å). The Al₀.₅Ga₀.₅As is compressed by 0.1% in the plane. The Al₀.₅Ga₀.₅As is an ordered stand-in for the random alloy, in which every As has two Al and two Ga neighbours. Its cations have the CuAu order, along an axis in the interface's plane. The two crystals share a plane of As at each interface, which is counted with the crystal below it. The atoms and the period were relaxed in r²SCAN from the ideal lattice's sites. No intermixed or stepped interface was tried, and there are no dislocations.", "definitions": "The segregation energy is that of the cell with Cu on the lowest site found at the interface, less that with it on the lowest found in one side's interior, both as an interstitial. It is negative where the dopant prefers the interface, which reaches from about 3.5 Å under the boundary to 3.6 Å over it. The boundary is the height at which GaAs, below, meets Al₀.₅Ga₀.₅As. The energies in sites count from that lowest site at the interface. Every cell is neutral and has one dopant, so in an interior too the dopants form a sheet. Its carriers can pass to the other side, 1 to 2 nm away, so that reference isn't a bulk crystal's at a set Fermi level. The shift is the rise that the dopant gives to the bands of Al₀.₅Ga₀.₅As against those of GaAs, from the electrostatic potential at each side's deep atoms, followed along its slope to the boundary. Only one of the cell's two interfaces is doped. An offset is the edge of Al₀.₅Ga₀.₅As less that of GaAs. It wasn't tried in place of Ga, As or Al, where it may lie lower.", "dopant_density_in_1e14_per_cm2": 1.56, "segregation_energy_eV": {"from the interior of GaAs": {"r2SCAN": -0.23, "HSE06": -0.21}, "from the interior of Al₀.₅Ga₀.₅As": {"r2SCAN": 0.01, "HSE06": 0.01}}, "band_offset_shift_eV": {"r2SCAN": null, "HSE06": null}, "lowest_site_at_the_interface": {"relaxed_in": "r2SCAN", "place": "the interface", "sort": "as an interstitial", "height_over_the_boundary_A": 4.3, "neighbours": "4 As at 2.50 to 2.51 Å, 4 Al at 2.82 to 2.85 Å and 2 Ga at 2.88 to 2.89 Å"}, "partition_energy_eV": {"inside Al₀.₅Ga₀.₅As less inside GaAs": {"r2SCAN": -0.24, "HSE06": -0.22}}, "band_offsets_eV": {"r2SCAN": {"clean": {"valence": -0.25, "conduction": 0.26}}, "HSE06": {"clean": {"valence": -0.25, "conduction": 0.24}}}, "at_a_lower_density_in_r2SCAN": {"dopant_density_in_1e14_per_cm2": 0.78, "segregation_energy_eV": {"from the interior of GaAs": -0.19, "from the interior of Al₀.₅Ga₀.₅As": 0.01}, "band_offset_shift_eV": null, "neighbours_at_the_interface": "4 As at 2.51 to 2.52 Å, 4 Al at 2.83 to 2.85 Å and 2 Ga at 2.87 Å"}, "sites": [{"relaxed_in": "r2SCAN", "place": "the interior of GaAs", "sort": "as an interstitial", "height_over_the_boundary_A": -15.6, "neighbours": "4 As at 2.50 Å and 6 Ga at 2.86 to 2.87 Å", "counts_as_the_interface": false, "energy_eV": {"r2SCAN": 0.23, "HSE06": 0.21}}, {"relaxed_in": "r2SCAN", "place": "the interior of GaAs", "sort": "as an interstitial", "height_over_the_boundary_A": -12.8, "neighbours": "4 As at 2.50 Å and 6 Ga at 2.86 to 2.87 Å", "counts_as_the_interface": false, "energy_eV": {"r2SCAN": 0.23}}, {"relaxed_in": "r2SCAN", "place": "the interface", "sort": "as an interstitial", "height_over_the_boundary_A": -1.3, "neighbours": "4 As at 2.47 to 2.54 Å, 1 Al at 2.76 Å and 5 Ga at 2.86 to 2.95 Å", "counts_as_the_interface": true, "energy_eV": {"r2SCAN": 0.16}, "band_offset_shift_eV": {"r2SCAN": null}}, {"relaxed_in": "r2SCAN", "place": "the interface", "sort": "as an interstitial", "height_over_the_boundary_A": 1.5, "neighbours": "4 As at 2.48 to 2.54 Å, 3 Al at 2.77 to 2.82 Å and 3 Ga at 2.88 to 2.95 Å", "counts_as_the_interface": true, "energy_eV": {"r2SCAN": 0.05, "HSE06": 0.05}, "band_offset_shift_eV": {"r2SCAN": null, "HSE06": null}}, {"relaxed_in": "r2SCAN", "place": "the interface", "sort": "as an interstitial", "height_over_the_boundary_A": 3.0, "neighbours": "2 Ga at 2.47 Å, 2 Al at 2.47 to 2.71 Å and 3 As at 2.55 to 2.69 Å", "counts_as_the_interface": true, "energy_eV": {"r2SCAN": 0.18}, "band_offset_shift_eV": {"r2SCAN": null}}, {"relaxed_in": "r2SCAN", "place": "the interface", "sort": "as an interstitial", "height_over_the_boundary_A": 4.3, "neighbours": "4 As at 2.50 to 2.51 Å, 4 Al at 2.82 to 2.85 Å and 2 Ga at 2.88 to 2.89 Å", "counts_as_the_interface": true, "energy_eV": {"r2SCAN": 0.0, "HSE06": 0.0}, "band_offset_shift_eV": {"r2SCAN": null, "HSE06": null}}, {"relaxed_in": "r2SCAN", "place": "the interior of Al₀.₅Ga₀.₅As", "sort": "as an interstitial", "height_over_the_boundary_A": 12.8, "neighbours": "4 As at 2.50 to 2.51 Å, 4 Al at 2.82 to 2.84 Å and 2 Ga at 2.87 to 2.90 Å", "counts_as_the_interface": false, "energy_eV": {"r2SCAN": -0.01, "HSE06": -0.01}}], "change_in_an_electrons_potential_energy": {"about": "In r²SCAN, with the dopant on that lowest site: the median over the other atoms in slices of 4 Å, against the deep atoms of GaAs.", "height_over_the_boundary_A": [-26, -22, -18, -14, -10, -6, -1, 2, 6, 10, 14, 18, 22, 26, 28], "eV": [0.02, 0.02, 0.01, 0.0, -0.02, -0.03, -0.08, -0.16, -0.17, -0.06, -0.01, 0.0, 0.01, 0.02, 0.02]}, "why_null": ["For r²SCAN's shift, HSE06's shift, the lower density's shift and a shift in sites: the doped cell has a partly filled band or bent bands, so that the shift depends on where it's read."], "structures": {"about": "Cartesian positions in Å, both relaxed in r²SCAN. The doped one has the lowest site at the interface, and began from PET-MAD's relaxed structure. Atoms count from 1.", "cell": [[8.0147, 0.0, 0.0], [0.0, 8.0147, 0.0], [0.0, 0.0, 56.7324]], "boundary_z": 27.62, "clean": ["Ga 0.001 0.000 0.704", "Ga 4.008 4.008 0.704", "Ga 4.007 0.001 0.701", "Ga 0.001 4.008 0.701", "As 2.005 0.001 2.119", "As 6.013 4.009 2.119", "As 6.011 -0.002 2.119", "As 2.004 4.005 2.119", "Ga 2.004 2.003 3.536", "Ga 6.013 6.011 3.536", "Ga 2.005 6.011 3.534", "Ga 6.011 2.003 3.533", "As 4.008 2.004 4.951", "As 0.002 6.010 4.951", "As 4.009 6.010 4.951", "As 0.000 2.002 4.951", "Ga 0.001 -0.001 6.368", "Ga 4.008 4.007 6.368", "Ga 4.008 0.000 6.367", "Ga 0.001 4.006 6.367", "As 2.005 0.000 7.784", "As 6.012 4.008 7.785", "As 6.012 0.000 7.784", "As 2.005 4.006 7.784", "Ga 2.004 2.003 9.201", "Ga 6.012 6.011 9.202", "Ga 2.005 6.011 9.200", "Ga 6.010 2.004 9.200", "As 4.008 2.005 10.618", "As 0.001 6.011 10.617", "As 4.008 6.012 10.618", "As -0.001 2.004 10.617", "Ga -0.001 0.000 12.034", "Ga 4.007 4.008 12.035", "Ga 4.006 0.001 12.034", "Ga 0.000 4.008 12.034", "As 2.003 0.002 13.451", "As 6.010 4.010 13.451", "As 6.010 0.003 13.450", "As 2.003 4.009 13.451", "Ga 2.001 2.006 14.867", "Ga 6.009 6.014 14.867", "Ga 2.002 6.013 14.868", "Ga 6.008 2.006 14.867", "As 4.005 2.007 16.284", "As -0.002 6.013 16.284", "As 4.006 6.014 16.284", "As -0.003 2.006 16.284", "Ga -0.002 0.002 17.700", "Ga 4.005 4.010 17.701", "Ga 4.004 0.003 17.701", "Ga -0.003 4.010 17.700", "As 2.000 0.003 19.118", "As 6.008 4.011 19.118", "As 6.008 0.004 19.117", "As 2.000 4.010 19.117", "Ga 2.001 2.007 20.535", "Ga 6.008 6.015 20.534", "Ga 2.001 6.014 20.534", "Ga 6.008 2.007 20.534", "As 4.004 2.006 21.951", "As -0.003 6.013 21.950", "As 4.004 6.014 21.951", "As -0.003 2.007 21.951", "Ga -0.002 0.002 23.366", "Ga 4.005 4.010 23.366", "Ga 4.005 0.002 23.368", "Ga -0.003 4.010 23.368", "As 2.000 0.000 24.783", "As 6.007 4.008 24.783", "As 6.011 0.001 24.783", "As 2.003 4.008 24.783", "Ga 2.004 2.004 26.198", "Ga 6.011 6.012 26.198", "Ga 2.004 6.011 26.201", "Ga 6.012 2.004 26.201", "As 4.006 2.003 27.619", "As -0.002 6.011 27.619", "As 4.009 6.009 27.619", "As 0.003 2.003 27.619", "Al 0.002 -0.001 29.036", "Al 4.009 4.006 29.037", "Ga 4.009 -0.001 29.037", "Ga 0.001 4.007 29.036", "As 2.002 -0.002 30.456", "As 6.010 4.006 30.456", "As 6.015 -0.003 30.457", "As 2.007 4.004 30.457", "Al 2.006 2.000 31.876", "Al 6.012 6.009 31.876", "Ga 2.005 6.008 31.878", "Ga 6.013 2.002 31.878", "As 4.007 2.003 33.297", "As -0.002 6.010 33.297", "As 4.012 6.006 33.297", "As 0.006 1.998 33.297", "Al 0.002 -0.003 34.717", "Al 4.009 4.004 34.717", "Ga 4.010 -0.003 34.718", "Ga 0.001 4.005 34.717", "As 2.003 -0.001 36.137", "As 6.010 4.007 36.137", "As 6.016 -0.005 36.137", "As 2.008 4.002 36.137", "Al 2.005 2.001 37.557", "Al 6.012 6.008 37.557", "Ga 2.005 6.008 37.557", "Ga 6.012 2.001 37.558", "As 4.006 2.004 38.977", "As -0.002 6.011 38.977", "As 4.011 6.006 38.978", "As 0.004 1.999 38.977", "Al 0.000 -0.002 40.397", "Al 4.007 4.005 40.398", "Ga 4.007 -0.002 40.398", "Ga 0.000 4.005 40.397", "As 2.001 0.001 41.818", "As 6.008 4.009 41.818", "As 6.013 -0.004 41.818", "As 2.006 4.003 41.817", "Al 2.002 2.002 43.238", "Al 6.010 6.010 43.238", "Ga 2.002 6.010 43.238", "Ga 6.010 2.003 43.238", "As 4.003 2.006 44.658", "As -0.004 6.013 44.658", "As 4.008 6.008 44.658", "As 0.001 2.001 44.658", "Al -0.003 0.000 46.078", "Al 4.004 4.007 46.078", "Ga 4.004 0.000 46.078", "Ga -0.003 4.007 46.078", "As 1.998 0.004 47.498", "As 6.005 4.011 47.498", "As 6.011 -0.001 47.498", "As 2.003 4.006 47.498", "Al 2.001 2.005 48.918", "Al 6.008 6.012 48.918", "Ga 2.001 6.012 48.918", "Ga 6.008 2.005 48.918", "As 4.002 2.008 50.338", "As -0.005 6.015 50.338", "As 4.007 6.010 50.338", "As 0.000 2.002 50.338", "Al -0.002 0.001 51.759", "Al 4.005 4.009 51.759", "Ga 4.006 0.002 51.757", "Ga -0.002 4.008 51.757", "As 2.001 0.003 53.178", "As 6.008 4.012 53.178", "As 6.010 0.000 53.179", "As 2.003 4.006 53.179", "Al 2.003 2.005 54.598", "Al 6.010 6.013 54.598", "Ga 2.003 6.012 54.599", "Ga 6.010 2.006 54.599", "As 4.005 2.007 56.016", "As -0.002 6.013 56.016", "As 4.008 6.010 56.016", "As 0.000 2.003 56.016"], "doped": ["Ga 0.004 -0.052 0.656", "Ga 4.011 3.956 0.656", "Ga 4.011 -0.052 0.654", "Ga 0.004 3.956 0.654", "As 2.008 -0.050 2.070", "As 6.015 3.957 2.069", "As 6.015 -0.053 2.070", "As 2.007 3.954 2.069", "Ga 2.008 1.952 3.484", "Ga 6.015 5.959 3.484", "Ga 2.008 5.959 3.481", "Ga 6.015 1.952 3.481", "As 4.012 1.952 4.897", "As 0.004 5.959 4.897", "As 4.011 5.959 4.897", "As 0.003 1.952 4.897", "Ga 0.004 -0.052 6.311", "Ga 4.011 3.956 6.311", "Ga 4.011 -0.052 6.311", "Ga 0.004 3.956 6.310", "As 2.007 -0.052 7.725", "As 6.015 3.956 7.725", "As 6.015 -0.052 7.725", "As 2.007 3.955 7.725", "Ga 2.007 1.952 9.139", "Ga 6.015 5.959 9.139", "Ga 2.007 5.959 9.139", "Ga 6.015 1.952 9.139", "As 4.011 1.952 10.553", "As 0.004 5.959 10.554", "As 4.011 5.959 10.553", "As 0.003 1.952 10.554", "Ga 0.003 -0.052 11.967", "Ga 4.011 3.955 11.967", "Ga 4.011 -0.052 11.966", "Ga 0.003 3.955 11.968", "As 2.008 -0.052 13.381", "As 6.014 3.955 13.382", "As 6.014 -0.052 13.381", "As 2.007 3.955 13.382", "Ga 2.008 1.951 14.795", "Ga 6.013 5.959 14.795", "Ga 2.007 5.959 14.795", "Ga 6.014 1.951 14.795", "As 4.011 1.950 16.212", "As 0.003 5.960 16.209", "As 4.010 5.959 16.212", "As 0.003 1.950 16.209", "Ga 0.003 -0.053 17.624", "Ga 4.010 3.955 17.624", "Ga 4.010 -0.053 17.627", "Ga 0.003 3.955 17.619", "As 2.005 -0.053 19.041", "As 6.017 3.954 19.036", "As 6.016 -0.053 19.041", "As 2.004 3.955 19.035", "Ga 2.003 1.954 20.452", "Ga 6.017 5.955 20.452", "Ga 2.004 5.956 20.452", "Ga 6.017 1.953 20.452", "As 4.010 1.957 21.860", "As 0.003 5.957 21.874", "As 4.011 5.953 21.860", "As 0.003 1.952 21.874", "Ga 0.003 -0.052 23.287", "Ga 4.010 3.955 23.281", "Ga 4.010 -0.052 23.260", "Ga 0.003 3.955 23.291", "As 2.019 -0.055 24.687", "As 6.009 3.956 24.704", "As 6.001 -0.050 24.687", "As 2.012 3.954 24.705", "Ga 2.021 1.941 26.107", "Ga 6.000 5.970 26.106", "Ga 2.019 5.965 26.110", "Ga 6.001 1.945 26.110", "As 4.009 1.955 27.555", "As 0.000 5.997 27.500", "As 4.012 5.955 27.555", "As 0.006 1.916 27.500", "Al 0.003 -0.051 28.959", "Al 4.009 3.955 28.986", "Ga 4.011 -0.052 28.965", "Ga -0.001 3.957 28.849", "As 2.004 -0.031 30.387", "As 6.053 3.945 30.382", "As 6.018 -0.070 30.387", "As 1.962 3.967 30.378", "Al 2.014 1.959 31.826", "Al 6.010 5.955 31.827", "Ga 1.973 5.996 31.830", "Ga 6.049 1.917 31.831", "As 4.019 1.910 33.276", "As -0.017 5.965 33.268", "As 4.004 6.004 33.275", "As 0.026 1.950 33.267", "Al 0.004 -0.050 34.697", "Al 4.012 3.957 34.670", "Ga 4.011 -0.050 34.813", "Ga 0.004 3.957 34.691", "As 1.966 -0.049 36.160", "As 6.010 3.959 36.102", "As 6.057 -0.052 36.160", "As 2.013 3.955 36.102", "Al 1.998 1.966 37.549", "Al 6.025 5.948 37.549", "Ga 2.000 5.946 37.553", "Ga 6.023 1.968 37.553", "As 4.007 1.960 38.956", "As 0.001 5.949 38.974", "As 4.016 5.955 38.957", "As 0.007 1.966 38.974", "Al 0.004 -0.050 40.376", "Al 4.011 3.957 40.383", "Ga 4.012 -0.050 40.376", "Ga 0.004 3.957 40.406", "As 2.006 -0.048 41.794", "As 6.007 3.959 41.808", "As 6.017 -0.052 41.794", "As 2.016 3.955 41.808", "Al 2.010 1.950 43.219", "Al 6.013 5.964 43.219", "Ga 2.011 5.964 43.220", "Ga 6.013 1.950 43.220", "As 4.009 1.952 44.639", "As 0.002 5.964 44.633", "As 4.015 5.961 44.639", "As 0.007 1.949 44.633", "Al 0.004 -0.051 46.053", "Al 4.012 3.957 46.052", "Ga 4.012 -0.051 46.058", "Ga 0.004 3.957 46.050", "As 2.004 -0.049 47.472", "As 6.013 3.959 47.469", "As 6.019 -0.053 47.472", "As 2.010 3.954 47.469", "Al 2.007 1.953 48.888", "Al 6.016 5.959 48.888", "Ga 2.007 5.959 48.888", "Ga 6.016 1.953 48.888", "As 4.009 1.956 50.304", "As 0.002 5.962 50.305", "As 4.014 5.956 50.304", "As 0.007 1.950 50.306", "Al 0.004 -0.051 51.723", "Al 4.011 3.956 51.723", "Ga 4.011 -0.051 51.720", "Ga 0.004 3.956 51.721", "As 2.007 -0.049 53.139", "As 6.014 3.958 53.140", "As 6.016 -0.054 53.139", "As 2.009 3.954 53.140", "Al 2.008 1.952 54.556", "Al 6.015 5.960 54.556", "Ga 2.008 5.960 54.557", "Ga 6.015 1.952 54.557", "As 4.011 1.954 55.972", "As 0.003 5.961 55.971", "As 4.012 5.958 55.972", "As 0.005 1.950 55.971", "Cu 4.003 3.957 31.834"]}, "run_times": ["r²SCAN relaxation in our DFT code, 32 runs (160 to 161 atoms): 239 to 1,043 s each on 16 vCPUs (AMD EPYC, Intel Xeon).", "search of the dopant's sites with the learned potential PET-MAD (160 atoms): 320 s on 16 vCPUs (AMD EPYC).", "r²SCAN relaxation in our DFT code, 10 runs (161 to 321 atoms): 195 to 920 s each on 32 vCPUs (AMD EPYC).", "r²SCAN single point in our DFT code, 15 runs (160 to 161 atoms): 197 to 454 s each on 32 vCPUs (AMD EPYC).", "HSE06 single point in our DFT code, 10 runs (160 to 161 atoms): 163 to 248 s each on 32 vCPUs (AMD EPYC).", "r²SCAN single point in our DFT code, 10 runs (160 to 161 atoms): 97 to 137 s each on 16 vCPUs (AMD EPYC).", "r²SCAN single point in our DFT code, 4 runs (320 to 321 atoms): 318 to 592 s each on 60 vCPUs (AMD EPYC, Intel Xeon).", "r²SCAN band edges of a bulk crystal in our DFT code, 4 runs (2 to 8 atoms): 2 to 16 s each on 16 vCPUs (AMD EPYC).", "HSE06 band edges of a bulk crystal in our DFT code, 2 runs (2 to 8 atoms): 8 to 33 s each on 16 vCPUs (AMD EPYC)."]}